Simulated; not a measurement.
{"formula": "K2CrCl4", "space_group": "P4/mmm", "property": "effective masses", "method": {"name": "r²SCAN+U+rVV10 without spin–orbit coupling or phonons, as the bare bands' conductivity masses, averaged over each edge's carriers at 300 K", "program": "The DFT code and BoltzTraP2 26.3.1"}, "notes": ["A carrier's mass is the harmonic mean over directions.", "The distance to the next band is the least at one k-point, among the states within 0.1 eV of the edge.", "The moments are held in their order, which a real crystal may have lost at 300 K. Another order, even of nearly the same energy, can halve or double a heavy mass.", "Values are capped at 50 mₑ. A heavier mass is only rough, and the interpolation's noise can make it far too light.", "These masses can depend strongly on the U, and with the same U two codes differed by a quarter in one of our tests. Real carriers in such a crystal may hop as small polarons, which are left out.", "The remaining notes are on the crystal's structure and ground state.", "In our tests on five chlorides and bromides, the gap in r²SCAN with a U was up to 1.5 eV too narrow.", "r²SCAN+U+rVV10 can choose the wrong magnetic order, or give one to a crystal that really has none."], "caution": "Some of these results are doubtful; see the notes after them.", "values": {"electron_mass_mₑ": 9.3, "electron_masses_by_direction_mₑ": {"in the ab plane": 6.7, "along c": 43}, "electron_density_of_states_mass_mₑ": 6.8, "effective_density_of_conduction_states_at_300_K_per_cm3": 4.4e+20, "distance_to_the_next_conduction_band_of_its_spin_eV": 0.64, "hole_mass_mₑ": "over 50", "hole_masses_by_direction_mₑ": {"in the ab plane": "over 50", "along c": "over 50"}, "hole_density_of_states_mass_mₑ": 27, "effective_density_of_valence_states_at_300_K_per_cm3": 3.5e+21, "distance_to_the_next_valence_band_of_its_spin_eV": 0.0}, "structure": {"cell": {"a": 7.145, "c": 3.955}, "sites": [["K", "2e", 0, 0.5, 0.5], ["Cr", "1a", 0, 0, 0], ["Cl", "4j", 0.2327, 0.2327, 0]], "relaxed_in": "r²SCAN+U+rVV10 (U = 1 eV on Cr)", "starting_structure": "a calculated one, made by putting other elements into a structure from the Materials Project or the Crystallography Open Database and relaxing it with the learned potential PET-OMat"}, "ground_state": {"method": "r²SCAN+U+rVV10", "program": "dft", "energy_above_hull_meV_per_atom": 30, "magnetic_order": "antiferromagnetic"}, "notes_on_the_results": {"notes": ["Holes: 140 mₑ in the ab plane and 71 along c, with a harmonic mean of 110. Their density-of-states mass, with all bands and valleys, is 26.9 mₑ. Two bands of one spin meet at the edge, to within 5 meV.", "The magnetic cell is twice as large as the crystal's primitive cell. That folds the bands, so the next band can be the same one, brought from another wavevector.", "The remaining notes are on the crystal's structure and ground state.", "Another structure of this formula, one built by analogy with a form of Rb₂CrCl₄, in space group Cmce, lies 19 meV per atom below the crystal."], "on_the_method": {"known_error": "We have no test on magnets or on bands as narrow as its electrons' and holes', whose masses depend strongly on the functional and the U, and whose real carriers often hop as small polarons."}}, "run_times": {"this_property": ["r²SCAN+U+rVV10 single point with band energies, 4 runs (14 atoms, 96 k-points, spin-polarised): from 11 s (bands at 26 k-points) to 3.1 min (bands at 320 k-points) on 16 vCPUs (Intel Xeon), summing to 4.3 min.", "BoltzTraP2, band interpolation and Boltzmann transport (14 atoms, 10 bands, 70 irreducible k-points): 4 s on 4 vCPUs (Intel Xeon).", "Together these used 69 vCPU-minutes."]}}